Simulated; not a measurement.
{"formula": "Rh3IrPt4", "space_group": "I4/mmm", "property": "Mössbauer parameters", "of": {"nucleus": "193Ir"}, "method": {"name": "r²SCAN", "program": "our DFT code", "known_error": "In our tests its isomer shifts missed 7 measured ones by 0.12 mm/s on average, of a range of 2.5, but none was in an alloy."}, "notes": ["The parameters are for atoms at rest. They are calculated with harder PAW data than usual. Velocities are for the γ ray of 73 keV. The splitting has the sign of eQVzz, for the ground level's tabulated quadrupole moment Q of +751 mb (Stone, IAEA, INDC(NDS)-0833, 2021).", "The isomer shift is against Ir metal, from the density at the nucleus by a straight line that is fitted to the measured shifts of 7 sites. So few sites make the known error itself unsure, and five of them are complex ions, which we calculated in salts of our own choice. We have compared this nucleus's splitting with measurement in only one oxide, where they agreed.", "Spin–orbit coupling is left out, which can move the gradients at and beside Ir and Pt. In our tests it moved some heavy elements' by next to nothing, and Bi's in Bi₂Se₃ by over half.", "In our repeats, our DFT code's and VASP's largest splittings of this nucleus differed by over a quarter in 8 of 34 crystals."], "values": {"sites": {"Ir": {"isomer_shift_mm_per_s": -0.25}}}, "structure": {"cell": {"a": 3.881, "c": 15.457}, "sites": [["Rh", "2a", 0, 0, 0], ["Rh", "4e", 0, 0, 0.2503], ["Ir", "2b", 0, 0, 0.5], ["Pt", "8g", 0, 0.5, 0.1247]], "relaxed_in": "r²SCAN", "starting_structure": "a calculated one from the Alexandria database"}, "ground_state": {"method": "r²SCAN", "program": "our DFT code", "energy_above_hull_meV_per_atom": 50, "magnetic_order": "none"}, "notes_on_the_results": {"notes": ["At Ir, a coarser mesh of k-points changes the quadrupole splitting by 0.01 mm/s.", "By Löwdin's projections, Ir's d orbitals hold 7.88 electrons, and dxy + dx²−y² − (dxz + dyz)/2 − dz² is +0.02, with z along the axis of Vzz. These counts move charge from anions to cations, so they compare only between sites with like neighbours, and to about 0.03 electron. A positive imbalance makes Vzz more positive, but uneven p orbitals, which aren't counted, often outweigh it."]}, "run_times": {"this_property": ["Our DFT code, r²SCAN single point with electric field gradients (8 atoms, 3,456 k-points, 800 eV cutoff): 34 s on 16 vCPUs (AMD EPYC).", "Our DFT code, r²SCAN single point with electric field gradients (8 atoms, 1,728 k-points, 800 eV cutoff): 2.1 min on 4 vCPUs (Intel Xeon).", "Our DFT code, r²SCAN single point (8 atoms, 800 k-points): 31 s on 4 vCPUs (Intel Xeon).", "Together these used 20 vCPU-minutes."]}}